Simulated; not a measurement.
{"formula": "Hf6ZrIn", "space_group": "Amm2", "property": "Bader charges", "method": {"name": "r²SCAN, with Bader's analysis of the density", "program": "our DFT code", "known_error": "In our tests on over 100 crystals, our DFT code's and VASP's mean charges of an element differed by 0.01 e in the median, and by about 0.3 e at most, in perchlorates, where our DFT code's match a calculation with all the electrons."}, "notes": ["Sites are numbered by element in the order of the structure's list, and are given only where an element's atoms differ by 0.05 e or more.", "A Bader charge is not an oxidation state: in a salt it's usually smaller, and in an alloy it also counts how the atoms share the space.", "Our own script averages the atoms' charges, and gives any maximum of the density on a bond between two like atoms of a non-metal or metalloid to those atoms.", "Electrons between the atoms, as in an electride, count as an atom's unless the density has a maximum there.", "The values leave out spin–orbit coupling."], "values": {"mean_charges_e": {"Hf": 0.13, "Zr": 0.51, "In": -1.32}, "charges_of_unlike_sites_e": {"Hf1": 0.2, "Hf2": 0.14, "Hf3": 0.12, "Hf4": 0.11}, "mean_basin_volumes_Å3": {"Hf": 21.8, "Zr": 19.7, "In": 27.5}}, "structure": {"cell": {"a": 4.306, "b": 9.058, "c": 9.114}, "sites": [["Hf", "2a", 0, 0, 0], ["Hf", "2b", 0.5, 0, 0.2422], ["Hf", "4d", 0, 0.2476, 0.2445], ["Hf", "4e", 0.5, 0.248, 0.9966], ["Zr", "2a", 0, 0, 0.4926], ["In", "2b", 0.5, 0, 0.7459]], "relaxed_in": "r²SCAN", "starting_structure": "a calculated one from the Alexandria database"}, "ground_state": {"method": "r²SCAN", "program": "our DFT code", "energy_above_hull_meV_per_atom": 44, "magnetic_order": "none"}, "run_times": {"this_property": ["Our DFT code, r²SCAN single point with Bader charges (8 atoms, 512 k-points): 80 s on 4 vCPUs (Intel Xeon)."]}}